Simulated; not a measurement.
{"formula": "CrNi12Ga3", "space_group": "P4/mmm", "property": "magnetocrystalline anisotropy and orbital moments", "method": {"name": "r²SCAN with spin–orbit coupling, in the projected form, by second variation, summed by tetrahedra", "program": "dft", "known_error": "On 20 ferromagnetic metals in our tests, given their measured structures and orders, it had the measured easy direction for 16 and the anisotropy constant within a factor of two for 10, but another order can reverse its sign. r²SCAN has no unique form for spins that can tilt. On 60 random magnets with small cells, in the DFT code but with smearing, older PAW data and coarser k-meshes, the spin–orbit part in its multicollinear form, which we trust less, differed from the projected form's by a median of 21%, and had the other sign for 6. In the projected form, second variation came within 10% of self-consistent runs for 56 of the 58 of those that had both."}, "notes": ["The anisotropy is for 0 K, and includes the dipolar energy. We haven't tested the orbital moments against measurements.", "An element's sites are numbered as they come in the structure.", "The remaining notes are on the crystal's structure and ground state.", "r²SCAN can give a metal moments that are too large, or that the real one lacks, and can choose the wrong order."], "structure": {"cell": {"a": 3.535, "c": 14.108}, "sites": [["Cr", "1a", 0, 0, 0], ["Ni", "1c", 0.5, 0.5, 0], ["Ni", "1d", 0.5, 0.5, 0.5], ["Ni", "2h", 0.5, 0.5, 0.2489], ["Ni", "4i", 0, 0.5, 0.1233], ["Ni", "4i", 0, 0.5, 0.3746], ["Ga", "1b", 0, 0, 0.5], ["Ga", "2g", 0, 0, 0.2505]], "relaxed_in": "r²SCAN", "starting_structure": "a calculated one from the Alexandria database"}, "values": {"anisotropy_constant_MJ_per_m3": -0.099, "anisotropy_energy_meV_per_magnetic_atom": -0.11, "easy_plane_at_right_angles_to": "c", "direction_is_clear_of_the_k_point_error": true, "spin_magnetisation_T": 0.05, "orbital_moments_μB": {"spins along c": {"Cr": 0.005, "Ni1": 0.022, "Ni2": 0.02, "Ni3": 0.016, "Ni4": 0.023, "Ni5": 0.022}, "spins along a": {"Cr": 0.0, "Ni1": 0.014, "Ni2": 0.025, "Ni3": 0.024, "Ni4": 0.021, "Ni5": 0.021}}}, "ground_state": {"method": "r²SCAN", "program": "dft", "energy_above_hull_meV_per_atom": 0, "magnetic_order": "ferrimagnetic"}, "notes_on_the_results": {"notes": ["Spin–orbit coupling is added to the collinear state by second variation. In r²SCAN the spin moments within atomic spheres are Cr −2.29, Ni1 0.10, Ni2 0.40, Ni3 0.33, Ni4 0.26, Ni5 0.37 μB. The magnetic atoms are taken to be those of Cr.", "The spins lie in the plane at right angles to c. Along c they cost 0.109 meV per magnetic atom more, so K = −0.099 MJ/m³, to within about 0.029 from the k-points and how they are summed.", "In meV per magnetic atom, the energy along a less that along c is made of −0.079 from spin–orbit coupling in second variation with smearing, +0.020 from removing the smearing and −0.051 from the dipolar fields between the atoms (without a sample's shape). Half the change in each element's spin–orbit energy is Cr −0.024, Ni −0.051, Ga −0.003. That splits what two elements cause together equally between them, and would add up to the first part if second order were exact.", "Orbital moments are means over a site's atoms, projected on orthogonalised (Löwdin) atomic orbitals, in second variation, and positive where parallel to the atom's spin.", "The anisotropy field 2|K|/M would be 4.8 T, but no field, magnetic hardness or energy product is given as a value where μ₀M is under 0.2 T.", "The dipolar part is summed over the spin density of the run without spin–orbit coupling. It leaves out each atom's field on itself, taking an atom to be all the points that lie nearest to it.", "In its projected form, r²SCAN sees the spin density only along the direction that is being tested, so a tilt of the spins away from that direction has no exchange field.", "The finest k-mesh has 2,904 points. The directions' energies are summed on it by tetrahedra, which have no smearing but converge more slowly with the k-mesh. The density, the spin and orbital moments and the elements' shares have a Gaussian smearing of 0.1 eV. The PAW data and the cutoff, of 528 eV, are the defaults of the DFT code."]}, "run_times": {"this_property": ["r²SCAN single point (16 atoms, 363 k-points, spin-polarised): 67 s on 8 vCPUs (Intel Xeon).", "NumPy and SciPy, dipolar sum over the spin density: 11 s on 8 vCPUs (Intel Xeon).", "r²SCAN single point with force-theorem magnetic anisotropy, continued from the converged state (16 atoms, 363 k-points, 2,904-point k-mesh for the non-self-consistent bands, spin-polarised): 7.2 min on 8 vCPUs (Intel Xeon).", "Together these used 68 vCPU-minutes."]}}